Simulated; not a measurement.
{"formula": "Ba2Pt4ZnSn3", "space_group": "P-4m2", "property": "orbital make-up of the electronic states", "method": {"name": "r²SCAN, with Löwdin's projections of the states", "program": "our DFT code", "known_error": "In our tests on 61 crystals, our DFT code and VASP agreed within 0.05 eV on a centre and 1 point on a share nine times in ten, but another choice of orbitals often changes a share by 10 to 60% of itself, and typically moves a centre by 0.1 eV, or by 0.3 for an early metal's d and 0.7 for a metal's p."}, "notes": ["Our DFT code projects the states on free atoms' orbitals, made orthogonal by Löwdin's method, and our own script averages over energy, so counts and shares are approximate.", "A shell's centre is the mean energy of the middle 80% of its filled states, over all its element's atoms, and its marks are the means around their 10% and 90% points. Its count includes its share of the bonds, so a formally empty shell has one too.", "In our tests against measurement (in arXiv:1505.05245 and arXiv:2007.11150), r²SCAN put the d states of Zn and Cd 1.6 to 3.2 eV too high.", "Energies are from the Fermi level, and states are counted down to −12 eV, or −17 for Ba 5p, Zn 3d, Sn 5s and Sn 5p. A shell may have gaps between its marks, so its centre is a mean and needn't be a level. Weight in a distant band can pull a mark far out, and the centre too.", "Densities of states are of both spins, and are converged to about 5%, except beside narrow peaks and in dips. Those at the Fermi level are averaged over about 0.1 eV, so beside a steep edge they take in its tail.", "The rest of the states lies in shells that aren't named, such as most elements' outer s, or in no orbital, as between the atoms. Most metals' empty p shells aren't projected on, so their neighbours' counts and shares take in part of that weight.", "The empty d shell of Ba is projected on for the shares, and not for the counts.", "The d shell of Ba is wide enough to take in part of the neighbours' states, so its weight at the Fermi level can be too high.", "These states are calculated without spin–orbit coupling, which would split Ba 5p, Pt 5d and Sn 5p."], "structure": {"cell": {"a": 4.735, "c": 10.52}, "sites": [["Ba", "2g", 0, 0.5, 0.2515], ["Pt", "1a", 0, 0, 0], ["Pt", "1b", 0.5, 0.5, 0], ["Pt", "2g", 0, 0.5, 0.6198], ["Zn", "1c", 0.5, 0.5, 0.5], ["Sn", "1d", 0, 0, 0.5], ["Sn", "2g", 0, 0.5, 0.8774]], "relaxed_in": "r²SCAN", "starting_structure": "a calculated one from the Alexandria database"}, "values": {"filled_shells": {"Ba 5p": {"electrons_per_atom": 6.0, "centre_eV": -13.41, "lower_mark_eV": -13.5, "upper_mark_eV": -12.6}, "Pt 5d": {"electrons_per_atom": 9.2, "centre_eV": -3.15, "lower_mark_eV": -4.6, "upper_mark_eV": -1.8}, "Zn 3d": {"electrons_per_atom": 10.0, "centre_eV": -7.2, "lower_mark_eV": -7.3, "upper_mark_eV": -7.0}, "Sn 5s": {"electrons_per_atom": 1.6, "centre_eV": -7.61, "lower_mark_eV": -9.1, "upper_mark_eV": -1.9}, "Sn 5p": {"electrons_per_atom": 3.0, "centre_eV": -3.15, "lower_mark_eV": -6.0, "upper_mark_eV": -0.4}}, "states_at_the_fermi_level_per_eV_per_atom": 0.52, "mean_states_per_eV_per_atom_in_ranges_from_the_fermi_level": {"−1.5 to 0 eV": 0.46, "−0.3 to 0 eV": 0.53, "0 to 0.3 eV": 0.52, "0 to 1.5 eV": 0.44}, "shares_at_the_fermi_level_percent": {"Sn 5p": 39, "Pt 5d": 23, "Ba 5d": 22, "Sn 5s": 3, "the rest": 13}, "states_at_the_fermi_level_per_eV_per_atom_of_its_element": {"Ba 5d": 0.58, "Pt 5d": 0.3, "Zn 3d": 0.008, "Sn 5s": 0.049, "Sn 5p": 0.68}}, "ground_state": {"method": "r²SCAN", "program": "our DFT code", "energy_above_hull_meV_per_atom": 39, "magnetic_order": "none"}, "notes_on_the_results": {"notes": ["Within 1.5 eV of the Fermi level the density of states, per eV and atom and averaged over about 0.1 eV, is highest (0.56) at −0.85 eV. Within 1.5 eV of the Fermi level it is lowest (0.26) at −1.35 eV."]}, "run_times": {"this_property": ["Our DFT code, r²SCAN single point with density of states, 2 runs (10 atoms, 256 k-points, 1,372-point k-mesh for the density of states): 41 to 51 s each on 16 vCPUs (AMD EPYC).", "Of these, the runs added for the analysis of the shells (methods run: r²SCAN) used 11 vCPU-minutes.", "Of these, the runs added for the analysis of the Fermi level (methods run: r²SCAN) used 14 vCPU-minutes.", "A calculation may also rest on runs that weren't added for it."]}}